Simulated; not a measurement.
{"formula": "La6MoO12", "space_group": "R-3", "property": "vacancy", "of": {"defect": "O vacancy", "site": ["O", "18f", 0.0403, 0.1754, 0.8939], "charge": 0}, "method": {"name": "r²SCAN supercell, relaxed in a fixed cell", "program": "dft", "known_error": "In 25 pure metals the vacancy's energy was 0.3 eV from the measured one on average and up to 1.1 eV off, and O's in twelve oxides 0.8 eV and up to 1.9; no alloy or metallic compound was checked, and of magnetic compounds only two oxides, whose O vacancies were 0.3 and 0.9 eV too high."}, "notes": ["It is in a supercell of 76 atoms that repeats every 10.3 Å.", "In the compound the chemical potential of O is at most its element's, and wherever it is lower, the vacancy costs less by as much.", "Only the neutral defect was calculated, though in a crystal with a gap a charged one may cost less.", "An element's sites are numbered in the order in which the structure lists them.", "The remaining notes are on the crystal's structure and ground state.", "The gap in r²SCAN is typically 20 to 30% too narrow, by our tests."], "structure": {"cell": {"a": 10.294, "c": 9.939}, "sites": [["La", "18f", 0.0482, 0.2566, 0.6486], ["Mo", "3a", 0, 0, 0], ["O", "18f", 0.0375, 0.2277, 0.4046], ["O", "18f", 0.0403, 0.1754, 0.8939]], "relaxed_in": "r²SCAN", "starting_structure": "a calculated one from the Alexandria database"}, "values": {"formation_energy_with_its_atom_put_in_its_element_eV": 4.62, "the_same_with_no_atom_moved_eV": 5.7, "element_as": "O₂ molecules", "change_of_net_moment_muB": 2.0}, "ground_state": {"method": "r²SCAN", "program": "dft", "energy_above_hull_meV_per_atom": 8, "magnetic_order": "none"}, "notes_on_the_results": {"notes": ["Of the sites that DFT relaxed, the cheapest is O2.", "Relaxing moves the nearest atom, Mo, by 0.26 Å outwards.", "The crystal's gap in r²SCAN is 2.78 eV, and the vacancy leaves 2.0 electrons in it, about 2.2 eV above the valence band.", "A learned potential (PET-OMat) gave DFT its first guesses. It also pushed the atoms around this vacancy to look for other minima, and the lowest that it reached in that way led DFT to a higher form. Also relaxed: O1, 0.14 eV higher (its largest move is La's 0.33 Å and its highest filled level lies about 2.3 eV above the valence band); O2 from a pushed guess, 0.54 eV higher (its largest move is O's 0.29 Å and its highest filled level lies about 2.6 eV above the valence band)."]}, "run_times": {"this_property": ["The learned potential PET-OMat, relaxations of a supercell with a vacancy (75 atoms, 2 defect positions): 36 s on 16 vCPUs (Intel Xeon).", "r²SCAN relaxation in a fixed cell, 8 runs (2×2×2 k-mesh): from 46 s (76 atoms, 6 steps) to 6.9 min (75 atoms, spin-polarised, 17 steps) on 16 vCPUs (AMD EPYC), summing to 24 min.", "r²SCAN single point, 15 runs (75 atoms, spin-polarised): from 48 s to 1.7 min (both of those: 2×2×2 k-mesh) on 16 vCPUs (AMD EPYC), summing to 20 min.", "r²SCAN single point, 2 runs (19 atoms): 14 s (32 k-points) and 17 s (4×4×4 k-mesh) on 4 vCPUs (AMD EPYC).", "Together these used 12 vCPU-hours.", "Its runs, timed or not, include those on the perfect crystal, but not any shared ones behind its element's energy."]}}